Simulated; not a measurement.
{"material": "Ba(110) on N-ended Ta₂N(−12−11) (ε-Fe₂N structure)", "family": "metal films on conducting carbides and nitrides", "design": {"metal": "Ba(110)", "substrate": "Ta2N(-12-11):N"}, "interface": "Ba(110) on N-ended Ta₂N(−12−11) (ε-Fe₂N structure)", "metal_structure": "bcc", "model": "A clean film on a clean face, at 0 K. It is strained to a common cell with at least six of its atoms to a layer, and never to a smaller one or a multiple of that, even where the two lattices match, so it usually meets the face at many different sites. The work of adhesion is the work to part them, or twice the metal's surface energy if that is less. The contact angle follows from it by the Young–Dupré equation.", "method": "r²SCAN+rVV10 with PAW at 450 eV, in the DFT code. The learned potential PET-MAD searched for the face's reconstruction and the film's placing, and DFT relaxed the lowest that it found, with the ceramic's lower half held and the film's outer layers rigid. There is no dipole correction. Each material's crystal and surface energy, and an insulator's band edges, were calculated once beforehand, and aren't among this design's timed runs.", "check_against_measurements": {"summary": "The work of adhesion was compared with published wetting, mostly read at second hand (Samsonov 1980, Xiao 1996, Nicholas 1998, Frage 2002, and others). Nearly all is of liquid drops, whose works were divided by 0.78, the median ratio of the liquids' measured tensions to the calculated surface energies. Only six pairs on these crystals were scored, too few for a verdict. Changes between Ag, Cu, Co and Ni on TiN were 0.89 J/m² off, against 1.68 for predicting none. The one change of substrate was 2.7 J/m² off, against a single doubtful angle for Co on ZrN, so the least change is supported only for a change of metal. On TiN and TiC, Ag, Cu, Co and Sn came out 0.5 to 1.2 J/m² too high. Pairs that reacted in the laboratory or were disputed were left out, though some are allowed here, such as Co on TiC. The angle was not scored, and the height is unchecked. Those six are all on the rock salt structure. Two that were found later, Cu on Mo₂C and Ag on Ti₂SnC, were missed by 0.1 and 0.2 J/m². The second was calculated to wet fully, so its value is just twice silver's surface energy. The other structures are unchecked, as are films of Sb, Bi and compounds.", "properties": {"work of adhesion": {"bar": "missed, with an error in a change of 1.30 J/m² where at most 0.45 was allowed, on 4 independent changes where 8 were needed", "least_change_taken_as_resolved": "1.5 J/m²"}}}, "warnings": ["This face's ending names its highest atoms, or an ionic crystal's highest cation, which needn't make up its whole outer plane.", "To fit the cell, the film is strained by over 7% in one direction, far more than a thick film would hold. The work to part is that strained film's, while the metal's surface energy, which sets the contact angle and caps the work of adhesion, is the unstrained one."], "work_of_adhesion_J_per_m2": 0.8, "work_to_part_J_per_m2": 1.59, "work_to_part_before_sides_relax_J_per_m2": 1.83, "work_to_part_by_PET_MAD_J_per_m2": 1.5, "given_back_as_sides_relax_J_per_m2": {"film": 0.1, "ceramic": 0.14}, "contact_angle_degrees": 0, "metal_surface_energy_J_per_m2": 0.4, "ceramic_surface_energy_mean_of_both_faces_J_per_m2": 2.78, "first_layer_above_highest_ceramic_atom_angstrom": 1.79, "first_layer_to_nearest_ceramic_atom": {"Ba–Ta": {"least_angstrom": 3.14, "mean_angstrom": 3.33, "film_atoms": 6, "film_atoms_near_the_least": 5, "near_means_within_angstrom": 0.35}, "Ba–N": {"least_angstrom": 2.58, "mean_angstrom": 2.93, "film_atoms": 6, "film_atoms_near_the_least": 2, "near_means_within_angstrom": 0.35}}, "in_the_top_angstrom_of_a_cell_of_the_bare_face": "3 N and 2 Ta", "area_angstrom2": 102.1, "film_principal_strains": [0.0539, -0.0898], "angle_as_laid_between_film_shortest_in_plane_bond_and_face_shortest_repeat_degrees": 17.0, "k_mesh": [3, 2, 1], "crystals": ["Ta₂N is indexed in P-31m, with a = 5.279 Å, c = 4.921 Å, as DFT relaxed it. It started from the Materials Project's entry mp-1079438, which PET-MAD relaxed first."], "structure_relaxed_by_PET_MAD": {"cell_angstrom": [[-5.792, 7.075, 0.0], [-8.641, -7.075, 0.0], [0.0, 0.0, 32.058]], "elements": ["Ta", "Ta", "Ta", "Ta", "Ta", "Ta", "N", "N", "N", "N", "Ta", "Ta", "Ta", "Ta", "Ta", "Ta", "N", "N", "Ta", "Ta", "Ta", "Ta", "Ta", "Ta", "N", "N", "N", "N", "Ta", "Ta", "Ta", "Ta", "Ta", "Ta", "N", "N", "Ta", "Ta", "Ta", "Ta", "Ta", "Ta", "N", "N", "N", "N", "Ta", "Ta", "Ta", "Ta", "Ta", "Ta", "N", "N", "Ta", "Ta", "Ta", "Ta", "Ta", "Ta", "N", "N", "N", "N", "Ta", "Ta", "Ta", "Ta", "Ta", "Ta", "N", "N", "Ba", "Ba", "Ba", "Ba", "Ba", "Ba", "Ba", "Ba", "Ba", "Ba", "Ba", "Ba", "Ba", "Ba", "Ba", "Ba", "Ba", "Ba", "Ba", "Ba", "Ba", "Ba", "Ba", "Ba"], "positions_angstrom": [[-5.259, 1.602, 5.676], [-12.475, 1.602, 5.676], [-8.592, -3.21, 5.649], [-7.167, 3.865, 5.649], [-10.634, -0.716, 5.649], [-3.417, -0.716, 5.649], [-8.851, -5.278, 5.5], [-7.426, 1.796, 5.5], [-12.713, -0.562, 5.501], [-5.496, -0.562, 5.501], [-4.311, 4.387, 5.88], [-5.735, -2.687, 5.88], [-2.342, 1.981, 5.88], [-9.558, 1.981, 5.88], [-7.58, -0.298, 5.95], [-6.156, 6.776, 5.95], [-9.099, -1.542, 6.813], [-7.674, 5.533, 6.813], [-10.605, -2.775, 7.81], [-9.181, 4.3, 7.81], [-8.698, -5.167, 7.843], [-7.274, 1.908, 7.843], [-12.574, -0.433, 7.844], [-5.357, -0.433, 7.844], [-4.104, 4.486, 7.971], [-5.528, -2.589, 7.971], [-2.204, 2.166, 7.97], [-9.42, 2.166, 7.97], [-2.381, 0.018, 8.198], [-9.597, 0.018, 8.198], [-6.243, 4.736, 8.197], [-7.668, -2.338, 8.197], [-4.323, 2.368, 8.208], [-11.54, 2.368, 8.208], [-5.792, 1.166, 9.18], [-7.217, -5.908, 9.18], [-7.251, -0.028, 10.228], [-0.048, -0.04, 10.175], [-3.921, 4.673, 10.125], [-5.346, -2.425, 10.157], [-1.983, 2.309, 10.126], [-9.227, 2.322, 10.154], [-2.184, 0.179, 10.38], [-9.388, 0.187, 10.379], [-6.053, 4.897, 10.373], [-7.468, -2.164, 10.386], [-6.252, 2.771, 10.516], [-7.669, -4.299, 10.505], [-4.306, 0.404, 10.52], [-11.518, 0.407, 10.497], [-9.6, -1.952, 10.559], [-8.186, 5.12, 10.598], [-11.106, -3.181, 11.465], [-3.911, -3.191, 11.541], [-4.007, 2.634, 12.264], [-5.433, -4.432, 12.461], [-2.015, 0.351, 12.558], [-9.267, 0.31, 12.522], [-5.847, 5.022, 12.538], [-7.347, -2.06, 12.542], [-6.06, 2.863, 12.781], [-7.534, -4.218, 12.793], [-4.187, 0.576, 12.781], [-11.407, 0.528, 12.772], [-11.645, -1.574, 12.729], [-4.409, -1.514, 12.767], [-9.642, -4.029, 12.734], [-8.16, 3.048, 12.759], [-6.357, 0.709, 12.884], [-13.523, 0.731, 12.673], [-7.865, -0.516, 13.87], [-0.553, -0.472, 13.736], [-7.663, 5.335, 15.606], [-9.962, 9.414, 15.359], [-11.827, 5.298, 15.725], [-13.677, 1.112, 15.687], [-8.712, 1.518, 15.709], [-15.596, 5.157, 15.489], [-4.514, 5.05, 19.324], [-7.481, 8.577, 19.371], [-9.311, 4.995, 19.615], [-11.211, 1.503, 19.397], [-12.208, 8.564, 19.406], [-14.12, 4.983, 19.494], [-6.911, 5.039, 23.016], [-9.807, 8.576, 23.016], [-11.722, 5.039, 23.016], [-13.637, 1.501, 23.016], [-8.826, 1.501, 23.016], [-16.533, 5.039, 23.016], [-4.506, 5.039, 26.558], [-7.402, 8.576, 26.558], [-9.317, 5.039, 26.558], [-11.232, 1.501, 26.558], [-12.213, 8.576, 26.558], [-14.128, 5.039, 26.558]]}, "structure_relaxed_by_DFT": {"cell_angstrom": [[-5.792, 7.075, 0.0], [-8.641, -7.075, 0.0], [0.0, 0.0, 32.058]], "elements": ["Ta", "Ta", "Ta", "Ta", "Ta", "Ta", "N", "N", "N", "N", "Ta", "Ta", "Ta", "Ta", "Ta", "Ta", "N", "N", "Ta", "Ta", "Ta", "Ta", "Ta", "Ta", "N", "N", "N", "N", "Ta", "Ta", "Ta", "Ta", "Ta", "Ta", "N", "N", "Ta", "Ta", "Ta", "Ta", "Ta", "Ta", "N", "N", "N", "N", "Ta", "Ta", "Ta", "Ta", "Ta", "Ta", "N", "N", "Ta", "Ta", "Ta", "Ta", "Ta", "Ta", "N", "N", "N", "N", "Ta", "Ta", "Ta", "Ta", "Ta", "Ta", "N", "N", "Ba", "Ba", "Ba", "Ba", "Ba", "Ba", "Ba", "Ba", "Ba", "Ba", "Ba", "Ba", "Ba", "Ba", "Ba", "Ba", "Ba", "Ba", "Ba", "Ba", "Ba", "Ba", "Ba", "Ba"], "positions_angstrom": [[-5.259, 1.602, 5.676], [-12.475, 1.602, 5.676], [-8.592, -3.21, 5.649], [-7.167, 3.865, 5.649], [-10.634, -0.716, 5.649], [-3.417, -0.716, 5.649], [-8.851, -5.278, 5.5], [-7.426, 1.796, 5.5], [-12.713, -0.562, 5.501], [-5.496, -0.562, 5.501], [-4.311, 4.387, 5.88], [-5.735, -2.687, 5.88], [-2.342, 1.981, 5.88], [-9.558, 1.981, 5.88], [-7.58, -0.298, 5.95], [-6.156, 6.776, 5.95], [-9.099, -1.542, 6.813], [-7.674, 5.533, 6.813], [-10.605, -2.775, 7.81], [-9.181, 4.3, 7.81], [-8.698, -5.167, 7.843], [-7.274, 1.908, 7.843], [-12.574, -0.433, 7.844], [-5.357, -0.433, 7.844], [-4.104, 4.486, 7.971], [-5.528, -2.589, 7.971], [-2.204, 2.166, 7.97], [-9.42, 2.166, 7.97], [-2.381, 0.018, 8.198], [-9.597, 0.018, 8.198], [-6.243, 4.736, 8.197], [-7.668, -2.338, 8.197], [-4.323, 2.368, 8.208], [-11.54, 2.368, 8.208], [-5.792, 1.166, 9.18], [-7.217, -5.908, 9.18], [-7.257, -0.039, 10.206], [-0.052, -0.043, 10.164], [-3.911, 4.666, 10.114], [-5.338, -2.415, 10.157], [-1.972, 2.309, 10.122], [-9.213, 2.329, 10.15], [-2.172, 0.168, 10.374], [-9.378, 0.177, 10.358], [-6.06, 4.91, 10.356], [-7.467, -2.153, 10.381], [-6.228, 2.772, 10.494], [-7.637, -4.293, 10.498], [-4.306, 0.425, 10.512], [-11.504, 0.433, 10.48], [-9.597, -1.961, 10.527], [-8.196, 5.117, 10.547], [-11.091, -3.193, 11.474], [-3.908, -3.185, 11.555], [-3.98, 2.657, 12.288], [-5.411, -4.423, 12.45], [-2.002, 0.337, 12.537], [-9.234, 0.328, 12.487], [-5.84, 5.035, 12.485], [-7.348, -2.045, 12.541], [-6.034, 2.908, 12.76], [-7.48, -4.202, 12.8], [-4.148, 0.599, 12.771], [-11.352, 0.552, 12.785], [-11.645, -1.525, 12.613], [-4.411, -1.486, 12.727], [-9.588, -4.036, 12.689], [-8.134, 3.056, 12.701], [-6.334, 0.736, 12.864], [-13.517, 0.723, 12.681], [-7.866, -0.482, 13.827], [-0.508, -0.456, 13.711], [-7.449, 5.403, 15.68], [-9.86, 9.235, 15.413], [-11.782, 5.394, 15.717], [-13.72, 1.554, 15.706], [-8.692, 1.667, 15.667], [-15.765, 5.347, 15.525], [-4.518, 5.095, 19.216], [-7.482, 8.633, 19.338], [-9.325, 5.076, 19.526], [-11.192, 1.535, 19.334], [-12.196, 8.558, 19.337], [-14.125, 5.002, 19.443], [-6.911, 5.039, 22.96], [-9.807, 8.576, 22.96], [-11.722, 5.039, 22.96], [-13.637, 1.502, 22.96], [-8.826, 1.502, 22.96], [-16.533, 5.039, 22.96], [-4.505, 5.039, 26.502], [-7.401, 8.576, 26.502], [-9.316, 5.039, 26.502], [-11.231, 1.502, 26.502], [-12.212, 8.576, 26.502], [-14.127, 5.039, 26.502]]}, "work_of_adhesion_is_capped": "The calculated work to part is larger than the metal's own work of cohesion, so the work of adhesion is the latter. The work to part is the interface's, and a margin of under about 0.1 J/m² doesn't settle which would break first.", "run_times": ["search of a film's placings with PET-MAD (96 atoms): 57 s on 16 vCPUs (Intel Xeon).", "r²SCAN+rVV10 relaxation of a slab, 5 runs (24 to 96 atoms): 31 to 395 s each on 16 vCPUs (AMD EPYC, Intel Xeon)."]}